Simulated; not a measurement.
{"formula": "C13H15ClO7", "space_group": "P1", "property": "effective masses", "method": {"name": "r²SCAN+rVV10 without spin–orbit coupling or phonons, as the bare bands' conductivity masses, averaged over each edge's carriers at 300 K", "program": "The DFT code and BoltzTraP2 26.3.1"}, "notes": ["A carrier's mass is the harmonic mean over directions.", "The distance to the next band is the least at one k-point, among the states within 0.1 eV of the edge.", "Values are capped at 50 mₑ. A heavier mass is only rough, and the interpolation's noise can make it far too light.", "Coordinates of k are in the reciprocal axes of the conventional cell.", "The remaining notes are on the crystal's structure and ground state.", "In a crystal of molecules, the gap in r²SCAN+rVV10 was typically 35 to 45% narrower than by G₀W₀ in our tests."], "values": {"electron_mass_mₑ": 3.1, "electron_masses_by_direction_mₑ": {"at 10° from [1−10]": 1.4, "at 4° from [110]": 3.6, "normal to the ab plane": "over 50"}, "electron_density_of_states_mass_mₑ": 3.7, "effective_density_of_conduction_states_at_300_K_per_cm3": 1.8e+20, "conduction_bottom_at": "zone-boundary point k = (0.5, −0.5, 0.5)", "distance_to_the_next_conduction_band_eV": 0.6, "hole_mass_mₑ": 4.8, "hole_masses_by_direction_mₑ": {"along b": 2.0, "at 7° from the normal to the bc plane": 7.7, "normal to the ab plane": "over 50"}, "hole_density_of_states_mass_mₑ": 5.2, "effective_density_of_valence_states_at_300_K_per_cm3": 3e+20, "valence_top_at": "zone-boundary point k = (0, 0, 0.5)", "distance_to_the_next_valence_band_eV": 1.06}, "structure": {"cell": {"a": 4.926, "b": 5.506, "c": 12.62, "alpha": 98.57, "beta": 94, "gamma": 106.58}, "sites": [["C", "1a", 0, 0, 0], ["C", "1a", -0.0003, 0.2145, 0.451], ["C", "1a", 0.135, 1.0006, 0.2877], ["C", "1a", 0.5844, 0.7239, 0.5903], ["C", "1a", 0.7021, 0.4561, 0.3232], ["C", "1a", 0.7127, 0.4982, 0.4363], ["C", "1a", 0.84, 0.2351, 0.1598], ["C", "1a", 0.8415, 0.2904, 0.2742], ["C", "1a", 0.8589, 0.3777, 0.5001], ["C", "1a", 0.8821, 0.7113, 0.9592], ["C", "1a", 0.9005, 0.6452, 0.8396], ["C", "1a", 0.9814, 0.0769, 0.1164], ["C", "1a", 0.9917, 0.1693, 0.3381], ["H", "1a", -0.0093, 0.6069, 1.0053], ["H", "1a", 0.1215, 0.7295, 0.8253], ["H", "1a", 0.1121, 0.2504, 0.7667], ["H", "1a", 0.2247, 0.0561, 0.9854], ["H", "1a", 0.2279, -0.0066, 0.4603], ["H", "1a", 0.2172, 0.1596, 0.6595], ["H", "1a", 0.4663, 0.6803, 0.2999], ["H", "1a", 0.4658, 0.8621, 0.6058], ["H", "1a", 0.4853, 0.5527, 0.6241], ["H", "1a", 0.6138, 0.3087, 0.7839], ["H", "1a", 0.7221, 0.3192, 0.108], ["H", "1a", 0.7674, 0.7357, 0.7959], ["H", "1a", 0.8052, 0.8111, 0.6269], ["H", "1a", 0.8642, 0.409, 0.5871], ["H", "1a", 0.8905, 0.1033, 0.9531], ["O", "1a", 0.1296, 0.9619, 0.1792], ["O", "1a", 0.1467, 0.1015, 0.5125], ["O", "1a", 0.2687, 0.885, 0.3378], ["O", "1a", 0.2606, 0.1836, 0.7375], ["O", "1a", 0.5671, 0.5725, 0.2598], ["O", "1a", 0.5722, 0.662, 0.4764], ["O", "1a", 0.8235, 0.3773, 0.8008], ["Cl", "1a", 0.5121, 0.5955, 0.983]], "relaxed_in": "r²SCAN+rVV10", "starting_structure": "a measured one from the Crystallography Open Database"}, "ground_state": {"method": "r²SCAN+rVV10", "program": "dft", "energy_above_hull_meV_per_atom": 212, "magnetic_order": "none"}, "notes_on_the_results": {"notes": ["Electrons, whose edge lies at the zone-boundary point k = (0.5, −0.5, 0.5): 1.44 mₑ at 10° from [1−10], 3.61 at 4° from [110] and 2100 normal to the ab plane, with a harmonic mean of 3.09. Their density-of-states mass, with all bands and valleys, is 3.71 mₑ. At the edge's own wavevector, the next band lies 0.74 eV higher. Among the states within 0.1 eV of the edge, that vertical distance falls to about 0.60 eV.", "Holes, whose edge lies at the zone-boundary point k = (0, 0, 0.5): 2.03 mₑ along b, 7.73 at 7° from the normal to the bc plane and 2400 normal to the ab plane, with a harmonic mean of 4.83. Their density-of-states mass, with all bands and valleys, is 5.20 mₑ. At the edge's own wavevector, the next band lies 1.23 eV lower. Among the states within 0.1 eV of the edge, that vertical distance falls to about 1.06 eV.", "The remaining notes are on the crystal's structure and ground state.", "Its volume ends 5% smaller than in the measured structure from which it began. The calculation leaves out thermal and zero-point expansion."], "on_the_method": {"known_error": "We have no test on crystals of molecules or on bands as narrow as its electrons' and holes', whose masses depend strongly on the functional, and whose real carriers often hop as small polarons."}}, "run_times": {"this_property": ["r²SCAN+rVV10 single point with band energies, 5 runs (36 atoms, 32 k-points): from 19 s (bands at 99 k-points) to 37 s (bands at 320 k-points) on 16 vCPUs (AMD EPYC), summing to 2.3 min.", "BoltzTraP2, band interpolation and Boltzmann transport (36 atoms, 2 bands, 530 irreducible k-points): 8 s on 4 vCPUs (AMD EPYC).", "Together these used 37 vCPU-minutes."]}}